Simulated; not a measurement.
{"formula": "NaBeAs", "space_group": "P6_3/mmc", "property": "surface energy and band edges", "of": {"face": "(1 1 -2 4)", "termination": "NaBeAs, with NaBeAs at 1.45 Å beneath it as cut"}, "method": {"name": "r²SCAN on a slab, with HSE06 for the band edges that are marked so", "program": "our DFT code", "known_error": "In our tests on ten faces, ionisation energies were on average 0.4 eV off in HSE06 and 0.8 in r²SCAN, and up to 1.1 and 1.7 too low (MgO), and seven faces' affinities 0.3 and 0.4 eV off on average, and up to 0.9 and 1.2; the surface energy is untested."}, "notes": ["The cut breaks 15.5 Na–As (3.13 Å) and 5.2 Be–As (2.20 Å) bonds per nm², besides 15.5 Na–Be (3.13 Å) and 10.3 Na–Na (3.81 Å) contacts, for the two new faces together.", "The slab is bare and stoichiometric. A learned potential (PET-OMat) chose its cut and starting positions, from which r²SCAN relaxed it, with its middle held. A reconstruction may have been missed.", "The remaining notes are on the crystal's structure and ground state.", "The gap in r²SCAN is typically 20 to 30% too narrow, by our tests."], "values": {"surface_energy_J_per_m2": 0.76, "ionisation_energy_eV": 4.47, "electron_affinity_eV": 2.8, "ionisation_energy_hse06_eV": 4.74, "electron_affinity_hse06_eV": 2.76, "gap_at_face_eV": 1.66, "tensile_surface_stress_averaged_over_directions_N_per_m": 0.2, "outer_atoms_move_out_from_slab_middle_A": {"Na": 0.15, "Be": -0.4, "As": 0.16}}, "structure": {"cell": {"a": 3.814, "c": 8.888}, "sites": [["Na", "2a", 0, 0, 0], ["Be", "2c", "1/3", "2/3", 0.25], ["As", "2d", "1/3", "2/3", 0.75]], "relaxed_in": "r²SCAN", "starting_structure": "a measured one from the Crystallography Open Database", "slab": {"atoms": 72, "thickness_A": 17.4, "surface_cell": {"a": 6.61, "b": 11.71, "gamma": 90.0}}}, "ground_state": {"method": "r²SCAN", "program": "our DFT code", "energy_above_hull_meV_per_atom": 0, "magnetic_order": "none"}, "notes_on_the_results": {"notes": ["The remaining notes are on the crystal's structure and ground state.", "An estimate puts this formula's other structure higher. It rests on a stored DFT result in VASP's r²SCAN, shifted by a fit to the scale of our DFT code's r²SCAN. Only the shift depends on a structure that a learned potential relaxed."]}, "run_times": {"this_property": ["The learned potential PET-OMat, first guess at the structure, which DFT may not use (6 atoms): 6 s on 4 vCPUs (AMD EPYC).", "The learned potential PET-OMat, screening and relaxations of candidate slabs, 3 runs (at most 128 atoms): from 44 s (1 face) to 3.2 min (13 faces) on 16 vCPUs (Intel Xeon), summing to 4.7 min.", "Our DFT code, r²SCAN relaxation in a fixed cell, 8 runs (cell with vacuum): from 7 s (24 atoms, 15 k-points, 4 steps) to 31 s (72 atoms, 6 k-points, 4 steps) on 16 vCPUs (AMD EPYC), summing to 2.4 min.", "Our DFT code, r²SCAN single point, 6 runs (cell with vacuum): from 12 s (24 atoms, 40 k-points) to 32 s (72 atoms, 8 k-points) on 16 vCPUs (AMD EPYC), summing to 2.0 min.", "Our DFT code, r²SCAN single point, 9 runs: from 6 s (6 atoms, 144 k-points) to 38 s (30 atoms, 18 k-points, cell with vacuum) on 4 vCPUs (AMD EPYC), summing to 3.2 min.", "Our DFT code, r²SCAN single point with band energies, 4 runs (cell with vacuum): from 21 s (36 atoms, 40 k-points, bands at 26 k-points) to 59 s (72 atoms, 8 k-points, bands at 14 k-points) on 16 vCPUs (AMD EPYC), summing to 2.9 min.", "Our DFT code, r²SCAN single point with band energies (6 atoms, 108 k-points, bands at 1 k-point): 5 s on 4 vCPUs (AMD EPYC).", "Our DFT code, HSE06 single point with band energies (6 atoms, 108 k-points, bands at 6 k-points): 11 s on 16 vCPUs (AMD EPYC).", "Our DFT code, HSE06 single point, 4 runs (cell with vacuum): from 33 s (24 atoms, 15 k-points) to 78 s (48 atoms, 4 k-points) on 16 vCPUs (AMD EPYC), summing to 3.0 min.", "Together these used 4.3 vCPU-hours.", "These runs were for 4 cuts of its faces together."]}}